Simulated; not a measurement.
{"formula": "CaCuPu2O8", "space_group": "Cmmm", "property": "orbital make-up of the electronic states", "method": {"name": "r²SCAN+U (U = 1 eV on Pu), with Löwdin's projections of the states", "program": "dft", "known_error": "We haven't tested it with a U on an f shell, and without a U another choice of orbitals often changes a share by 10 to 60% of itself, and typically moves a centre by 0.1 eV, or by 0.3 for an early metal's d and 0.7 for a metal's p."}, "notes": ["The DFT code projects the states on free atoms' orbitals, made orthogonal by Löwdin's method, and our own script averages over energy, so counts and shares are approximate.", "A shell's centre is the mean energy of the middle 80% of its filled states, over all its element's atoms, and its marks are the means around their 10% and 90% points. Its count includes its share of the bonds, so a formally empty shell has one too.", "What a shell has below the lowest energy that is counted, as in the 2s bands of N, O and F, is left out, so its count can be short.", "Energies are from the valence-band top, and states are counted down to −12 eV. A shell may have gaps between its marks, so its centre is a mean and needn't be a level. Weight in a distant band can pull a mark far out, and the centre too.", "The U lowers the filled states of the shell that it acts on and raises the empty ones, so these figures depend on its size.", "In reality the 5f states of Pu are much changed by spin–orbit coupling and by correlation, which are left out, so their figures are only a rough guide.", "The shares of the highest filled and the lowest empty state are means over any states that are degenerate with them. Those within 0.3 eV can differ, since a flatter band nearby can outweigh that state.", "The rest of the states lies in shells that aren't named, such as most elements' outer s, or in no orbital, as between the atoms. Most metals' empty p shells aren't projected on, so their neighbours' counts and shares take in part of that weight.", "The empty d shell of Ca is projected on for the shares, and not for the counts.", "The d shells of Ca and Pu are wide enough to take in part of the neighbours' states, so their weight in the filled states can be too high.", "The remaining notes are on the crystal's structure and ground state.", "r²SCAN+U can choose the wrong magnetic order, or give one to a crystal that really has none."], "caution": "The crystal's structure or ground state is in some doubt; see the notes after the results.", "values": {"filled_shells": {"Cu 3d": {"electrons_per_atom": 9.2, "centre_eV": -2.03, "lower_mark_eV": -4.2, "upper_mark_eV": -0.5}, "Pu 6d": {"electrons_per_atom": 1.5, "centre_eV": -3.72, "lower_mark_eV": -4.9, "upper_mark_eV": -1.8}, "Pu 5f": {"electrons_per_atom": 4.7, "centre_eV": -1.98, "lower_mark_eV": -3.6, "upper_mark_eV": -0.4}, "O 2p": {"electrons_per_atom": 4.6, "centre_eV": -2.72, "lower_mark_eV": -4.5, "upper_mark_eV": -0.8}}, "shares_within_0.3_eV_of_the_valence_band_top_percent": {"O 2p": 35, "Cu 3d": 30, "Pu 5f": 30, "Pu 6d": 1, "the rest": 3}, "shares_within_0.3_eV_of_the_conduction_band_bottom_percent": {"Pu 5f": 48, "Cu 3d": 27, "O 2p": 19, "Pu 6d": 1, "the rest": 4}, "shares_of_the_highest_filled_state_percent": {"O 2p": 46, "Pu 5f": 45, "Cu 3d": 4, "Pu 6d": 1, "the rest": 3}, "shares_of_the_lowest_empty_state_percent": {"Cu 3d": 49, "O 2p": 21, "Pu 5f": 20, "Pu 6d": 2, "Ca 3d": 1, "the rest": 7}}, "structure": {"cell": {"a": 6.659, "b": 6.785, "c": 6.989}, "sites": [["Ca", "2a", 0, 0, 0], ["Cu", "2d", 0, 0, 0.5], ["Pu", "4l", 0, 0.5, 0.2553], ["O", "4i", 0, 0.3203, 0], ["O", "4j", 0, 0.2914, 0.5], ["O", "8o", 0.2176, 0, 0.264]], "relaxed_in": "r²SCAN+U (U = 1 eV on Pu)", "starting_structure": "a calculated one from the Alexandria database"}, "ground_state": {"method": "r²SCAN+U", "program": "dft", "energy_above_hull_meV_per_atom": 176, "magnetic_order": "antiferromagnetic"}, "notes_on_the_results": {"notes": ["The remaining notes are on the crystal's structure and ground state.", "The ground state's moments on plutonium are the spins alone, without the orbital moments that spin–orbit coupling brings. The real moments on plutonium, and their order, may be quite different, or they may vanish.", "An order of the f orbitals strains the crystal by up to 1.0% and shifts atoms by up to 0.09 Å, which is averaged out in the structure that is given.", "The electrons with a U may settle in several states, and this is the lowest that a search found in this cell.", "The crystal has moments on Cu, which has no U, and in our tests on such compounds the gap in r²SCAN+U was typically a third of HSE06's."]}, "run_times": {"this_property": ["r²SCAN+U single point with density of states, 2 runs (24 atoms, 5×5×5 k-mesh, 576-point k-mesh for the density of states, spin-polarised): 2.3 to 2.7 min each on 16 vCPUs (Intel Xeon).", "Of these, the runs added for the analysis of the shells (methods run: r²SCAN+U) used 44 vCPU-minutes.", "Of these, the runs added for the analysis of the band edges (methods run: r²SCAN+U) used 37 vCPU-minutes.", "A calculation may also rest on runs that weren't added for it."]}}